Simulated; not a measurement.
{"formula": "Ta2Ni9Zn", "space_group": "P4/mmm", "property": "electric field gradients and quadrupole couplings", "method": {"name": "r²SCAN", "program": "our DFT code", "known_error": "In our tests on 74 crystals, 83 quadrupole couplings of various elements lay typically 10% from the measured ones, and within 25% four times in five, though small ones can be far off."}, "notes": ["The gradients are for atoms at rest. Vzz is the tensor's principal value of largest size. A coupling is the size of eQVzz/h, for the isotope's tabulated quadrupole moment Q (Stone, IAEA, INDC(NDS)-0833, 2021). A site's number counts its element's sites in the structure's order.", "Spin–orbit coupling is left out, which can move the gradients at and beside Ta. In our tests it moved some heavy elements' by next to nothing, and Bi's in Bi₂Se₃ by over half.", "The gradient at Ni1, Ni2, Ni3 and Ni4 is less sure than the known error says. In our repeats of gradients over 0.3 × 10²¹ V/m² that passed our other checks, our DFT code's and VASP's sizes differed by over a quarter at 17 of 48 sites of Ni and 12 of 44 of Ir, against 4% of all others."], "caution": "Some of these results are doubtful; see the notes after them.", "values": {"sites": {"Ta": {"Vzz_1e21_V_per_m2": 1.88, "asymmetry": 0.0, "isotope": "181Ta", "quadrupole_coupling_size_MHz": 144, "highest_NQR_line_MHz": 30.9}, "Ni1": {"Vzz_1e21_V_per_m2": -1.92, "asymmetry": 0.0, "isotope": "61Ni", "quadrupole_coupling_size_MHz": 7.54, "highest_NQR_line_MHz": 3.77}, "Ni2": {"Vzz_1e21_V_per_m2": -2.79, "asymmetry": 0.0, "isotope": "61Ni", "quadrupole_coupling_size_MHz": 10.9, "highest_NQR_line_MHz": 5.46}, "Ni3": {"Vzz_1e21_V_per_m2": -3.47, "asymmetry": 0.0, "isotope": "61Ni", "quadrupole_coupling_size_MHz": 13.6, "highest_NQR_line_MHz": 6.79}, "Ni4": {"Vzz_1e21_V_per_m2": -3.04, "asymmetry": 0.31, "isotope": "61Ni", "quadrupole_coupling_size_MHz": 11.9, "highest_NQR_line_MHz": 6.05}, "Zn": {"Vzz_1e21_V_per_m2": 0.4, "asymmetry": 0.0, "Vzz_axis": "along c", "isotope": "67Zn", "quadrupole_coupling_size_MHz": 1.17, "highest_NQR_line_MHz": 0.352}}}, "structure": {"cell": {"a": 3.616, "c": 10.697}, "sites": [["Ta", "2g", 0, 0, 0.3247], ["Ni", "1c", 0.5, 0.5, 0], ["Ni", "2e", 0, 0.5, 0.5], ["Ni", "2h", 0.5, 0.5, 0.3331], ["Ni", "4i", 0, 0.5, 0.1635], ["Zn", "1a", 0, 0, 0]], "relaxed_in": "r²SCAN", "starting_structure": "a calculated one from the Alexandria database"}, "ground_state": {"method": "r²SCAN", "program": "our DFT code", "energy_above_hull_meV_per_atom": 8, "magnetic_order": "none"}, "notes_on_the_results": {"notes": ["At Zn, a coarser mesh of k-points changes the gradient by 10%.", "At Ta, Ni1, Ni2, Ni3 and Ni4, a coarser mesh of k-points may change the gradient by up to a quarter, or by 0.04 × 10²¹ V/m² where it is small."]}, "run_times": {"this_property": ["Our DFT code, r²SCAN single point with electric field gradients (12 atoms, 1,296 k-points): 23 s on 16 vCPUs (AMD EPYC).", "Our DFT code, r²SCAN single point with electric field gradients (12 atoms, 588 k-points): 39 s on 4 vCPUs (AMD EPYC).", "Together these used 8.7 vCPU-minutes."]}}